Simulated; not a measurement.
{"formula": "Ir2AuSn4", "space_group": "R-3m", "property": "Mössbauer parameters", "of": {"nucleus": "197Au"}, "method": {"name": "r²SCAN", "program": "dft", "known_error": "Those of linear gold(I) were 11 to 38% too small, and those of square-planar gold(III) up to 1.9 mm/s off, most of all where the measured one is near zero."}, "notes": ["Spin–orbit coupling is left out, which can move the gradients at and beside Ir, Au and Sn. In our tests it moved some heavy elements' by next to nothing, and Bi's in Bi₂Se₃ by over half."], "values": {"sites": {"Au": {"isomer_shift_mm_per_s": null, "quadrupole_splitting_mm_per_s": -3.44, "Vzz_1e21_V_per_m2": -32.4, "asymmetry": 0, "Vzz_axis": "along c (towards a neighbouring Ir)"}}}, "structure": {"cell": {"a": 4.284, "c": 28.07}, "sites": [["Ir", "6c", 0, 0, 0.0986], ["Au", "3a", 0, 0, 0], ["Sn", "6c", 0, 0, 0.1985], ["Sn", "6c", 0, 0, 0.388]], "relaxed_in": "r²SCAN", "starting_structure": "a calculated one from the Alexandria database"}, "ground_state": {"method": "r²SCAN", "program": "dft", "energy_above_hull_meV_per_atom": 9, "magnetic_order": "none"}, "notes_on_the_results": {"notes": ["The parameters are for atoms at rest. Velocities are for the γ ray of 77.3 keV. The splitting has the sign of eQVzz, for the ground level's tabulated quadrupole moment Q of +547 mb (Stone, IAEA, INDC(NDS)-0833, 2021).", "At Au the isomer shift comes out as +2.07 mm/s.", "By Löwdin's projections in the DFT code, Au's d orbitals hold 9.60 electrons, and dxy + dx²−y² − (dxz + dyz)/2 − dz² is +0.03, with z along the axis of Vzz. These counts move charge from anions to cations, so they compare only between sites with like neighbours, and to about 0.03 electron. A positive imbalance makes Vzz more positive, but uneven p orbitals, which aren't counted, often outweigh it.", "The isomer shift is against a source in Pt, from the density at the nucleus by a straight line that is fitted to the measured shifts of 12 sites. It misses those by nearly a fifth of their range, so the shift isn't given as a value."]}, "run_times": {"this_property": ["r²SCAN single point with electric field gradients (7 atoms, 3,200 k-points): 57 s on 4 vCPUs (Intel Xeon).", "r²SCAN single point with electric field gradients on a coarser k-mesh as a check (7 atoms, 1,350 k-points): 46 s on 4 vCPUs (Intel Xeon).", "r²SCAN single point (7 atoms, 722 k-points): 21 s on 4 vCPUs (AMD EPYC).", "Together these used 8.3 vCPU-minutes."]}}